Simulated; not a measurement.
{"formula": "Ir2ZnGe", "space_group": "P4/mmm", "property": "plasma frequency and Fermi velocity", "method": {"name": "r²SCAN", "program": "The DFT code and BoltzTraP2 26.3.1", "known_error": "In our tests on 28 metals, its plasma frequencies missed the measured ones by 13% in the median and were mostly too high, most of all in the magnets Fe and FeSn, at 1.7 and 2.6 times the measured."}, "notes": ["BoltzTraP2 interpolated the bands from 5848 irreducible k-points. The sums over the Fermi surface are at 300 K, without spin–orbit coupling. The plasma frequency is Drude's, unscreened. All electrons are taken to have one mean free path λ, which isn't calculated. Correlations that make electrons heavier are left out."], "values": {"plasma_frequency_eV": 4.78, "rms_fermi_velocity_1e5_m_per_s": 6.0, "resistivity_times_mean_free_path_1e-16_ohm_m2": 16.2, "lowest_plasma_frequency_eV": 4.5, "highest_plasma_frequency_eV": 5.29, "resistivity_times_mean_free_path_along_best_axis_1e-16_ohm_m2": 12.6, "resistivity_times_mean_free_path_along_worst_axis_1e-16_ohm_m2": 18.9}, "structure": {"cell": {"a": 4.225, "c": 3.094}, "sites": [["Ir", "2e", 0, 0.5, 0.5], ["Zn", "1a", 0, 0, 0], ["Ge", "1c", 0.5, 0.5, 0]], "relaxed_in": "r²SCAN", "starting_structure": "a calculated one from the Alexandria database"}, "ground_state": {"method": "r²SCAN", "program": "dft", "energy_above_hull_meV_per_atom": 112, "magnetic_order": "none"}, "notes_on_the_results": {"notes": ["The plasma frequency is 4.50 eV in the ab plane and 5.29 along c, with a root mean square of 4.78. On their own k-mesh, these sums have 0.33 states per eV and atom at the Fermi level.", "The resistivity times λ is 18.9 × 10⁻¹⁶ Ω m² in the ab plane and 12.6 along c, with a harmonic mean of 16.2.", "The remaining notes are on the crystal's structure and ground state.", "Another structure of this formula, one built by analogy with a form of Rh₂ZnGe, in space group Fm-3m, lies 16 meV per atom below the crystal."]}, "run_times": {"this_property": ["r²SCAN single point with band energies, 7 runs (4 atoms, 784 k-points): from 10 s (bands at 320 k-points) to 13 s (bands at 822 k-points) on 4 vCPUs (Intel Xeon), summing to 81 s.", "r²SCAN single point with band energies, 4 runs (4 atoms, 784 k-points): from 8 s (bands at 2,160 k-points) to 9 s (bands at 1,949 k-points) on 16 vCPUs (Intel Xeon), summing to 34 s.", "BoltzTraP2, band interpolation and Boltzmann transport, 4 runs (4 atoms, 5 bands): from 7 s (336 irreducible k-points) to 33 s (2,160 irreducible k-points) on 4 vCPUs (AMD EPYC), summing to 58 s.", "BoltzTraP2, band interpolation and Boltzmann transport (4 atoms, 5 bands, 5,848 irreducible k-points): 3.0 min on 32 vCPUs (AMD EPYC).", "Together these used 1.9 vCPU-hours."]}}